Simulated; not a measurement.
{"title": "On bare CoO(100), one Co atom takes 2 Cl and then 1 NH₃", "sort": "ligand addition", "process": "A model of a step in thermal atomic layer etching. Materials and reagents are varied systematically, so this pair needn't be a known or workable etch.", "surface": "bare CoO(100). The reacting atom is one of the top Co atoms, chosen for its low coordination. It starts with 5 O as neighbours.", "notation": "Each energy is that of its equation's right side less the left, so it's negative where energy is released. What isn't in square brackets is a gas.", "series": [{"series": "On oxides, a metal atom takes 2 Cl and then 1 NH₃", "what_changes": "the surface", "here": "bare CoO(100)"}, {"series": "On the (100) face of a rock-salt oxide, a metal atom takes 2 Cl and then 1 NH₃", "what_changes": "the compound", "here": "CoO"}, {"series": "On bare CoO(100), one Co atom takes 2 Cl and then 1 of a neutral base", "what_changes": "the ligand", "here": "NH₃"}, {"series": "On bare CoO(100), one Co atom takes 2 Cl and then one NH₃ after another", "what_changes": "their number", "here": 1}], "method": {"slab": "The slab was cut from the crystal, at r²SCAN+rVV10's lattice, as a stoichiometric and nonpolar one whose ending the learned potential PET-MAD chose. Both its sides were relaxed in r²SCAN+rVV10 before its lowest atoms were held. Its ions start in high spin, in an antiferromagnetic order. The searches for lower electronic states keep that order, and no Hubbard U is used. For this record DFT relaxed all but the 32 held atoms of the slab's 128 (Co₆₄O₆₄), in a periodic cell of 11.94 by 12.27 Å at 76° (1.42 nm²) that is 25 Å high.", "dft": "Plane-wave PAW DFT in our DFT code, with a cutoff of 570 eV (around which the plane waves fade out), the Γ point alone, Gaussian smearing of 0.02 eV and a dipole correction. Each gas is one molecule in a box, at the same cutoff. Structures were converged on r²SCAN+rVV10's own forces, to 0.03 eV/Å unless a doubt says otherwise, by our optimiser, in which a learned potential only chooses the next point. Each energy is then a single point with a search for lower electronic states, magnetic ones included. The values in HSE06-D3(BJ), rev-vdW-DF2 and RPBE are such single points on r²SCAN+rVV10's structures, and not those methods' own minima or saddles. RPBE has no dispersion term, so can put a state that dispersion binds, as it does a large adsorbed molecule, far too high.", "search": "Each changed surface was searched with the potential PET-MAD-S 1.6, learned from r²SCAN without spin, with D3(BJ) added, in 480 to 864 relaxations from random starts, short hot dynamics, ligands placed anew, hops of anions and hops of protons. That potential was shown Mg in place of Co, and Zn for the reacting atom. The lowest forms were then annealed and ranked again by a second learned potential, for further starts. Only forms in which every ligand is whole and bonded to the reacting atom, and no other metal atom has moved by over 1.6 Å, were counted. Those counts include a deeper search, from new starts and with more moves of anions, for the surface with 2 Cl on its Co atom and 2 H on its O atoms, the surface with 2 Cl and 1 NH₃ on its Co atom and 2 H on its O atoms and the surface without its Co atom and with 2 H in its place. Some of its starts had the Cl and OH where other ligands' searches had put them. The vacancy was also searched without the limit on moves, which gained 0.1 eV at most. Molecules' shapes and spins were searched with the learned potential OrbMol-v2. DFT relaxed the lowest one or few of each, and its own lowest is given. A lower form may exist.", "crystal": "The bulk crystal is CoO in the space group Fm-3m, relaxed in r²SCAN+rVV10, with a 8×8×8 mesh of k-points. It starts as an antiferromagnet, and its largest moment in μB ends at 2.6 in HSE06-D3(BJ), 2.4 in RPBE, 2.4 in rev-vdW-DF2 and 2.5 in r²SCAN+rVV10."}, "known_errors": ["This sort of step hasn't been checked against measurements on surfaces.", "A search with twice the effort and another seed led DFT to a form of one of the changed surfaces over 0.1 eV lower in 11 of 46 repeated cases (by up to 1.33 eV). Those repeats were made without any deeper search. On halides, slabs with 1.5 to 2.1 times the atoms changed 12 cases' energies by 0.076 eV on average (2.1% of their mean size), and by at most 0.22. VASP, on the same structures and where it found the same total moments, changed 26 cases' energies by 0.035 eV on average (1.3% of their mean size), and by at most 0.18. A finer k-mesh changed 24 cases' energies by 0.007 eV on average (0.2% of their mean size), and by at most 0.08.", "With two or more ligands on the atom, one search alone can miss a far lower form. ", "Molecules and crystals passed our check of the changes between like cases, against measured or tabulated enthalpies, which include the vibrations that these energies lack. r²SCAN+rVV10's mean errors, with their shares of the enthalpies' mean size, were 0.17 eV (5%) for 19 sublimations of halides, 0.10 eV (9%) for 13 gaseous dimers and adducts, 0.31 eV (33%) for 9 gas reactions that each exchange two to four F for Cl (half of it from InF₃ alone) and 0.33 eV (35%) for 4 reactions that form gaseous acetylacetonates. In the first two groups its values mostly lie above the enthalpies. On r²SCAN+rVV10's structures the four shares were 4, 8, 50 and 52% in HSE06-D3(BJ); 11, 10, 39 and 46% in rev-vdW-DF2; 43, 42, 41 and 53% in RPBE; 4, 5, 35 and 24% in ωB97M-V.", "Energies are electronic ones, extrapolated to no smearing, with no zero-point, thermal or entropy terms and no spin–orbit coupling. They hold for this slab and coverage, and the slab's size wasn't varied for this case.", "These are differences between minima. No barrier was calculated, nor any decomposition of the ligands, and each gas is the one written molecule, though some would condense or form larger ones."], "doubts": ["Some of these results are doubtful; see the notes after them."], "values": [{"quantity": "energy to take up the last ligand", "definition": "[the surface with 2 Cl on its Co atom and 2 H on its O atoms] + NH₃ → [the surface with 2 Cl and 1 NH₃ on its Co atom and 2 H on its O atoms]", "eV": {"r²SCAN+rVV10": -0.86, "HSE06-D3(BJ)": -0.77, "rev-vdW-DF2": -0.74, "RPBE": -0.25}, "agreement": "The 3 methods with dispersion agree on the sign, and span 0.12 eV, or 14% of r²SCAN+rVV10's value. RPBE, without dispersion, has the same sign as r²SCAN+rVV10."}, {"quantity": "energy for the atom to leave with its ligands", "definition": "[the surface with 2 Cl and 1 NH₃ on its Co atom and 2 H on its O atoms] → [the surface without its Co atom and with 2 H in its place] + CoCl₂(NH₃)", "eV": {"r²SCAN+rVV10": 2.96, "HSE06-D3(BJ)": 3.03, "rev-vdW-DF2": 2.49, "RPBE": 1.01}, "agreement": "The 3 methods with dispersion agree on the sign, and span 0.54 eV, or 18% of r²SCAN+rVV10's value. RPBE, without dispersion, has the same sign as r²SCAN+rVV10."}, {"quantity": "energy of the whole removal from this site", "definition": "[the starting surface] + 2 HCl + NH₃ → [the surface without its Co atom and with 2 H in its place] + CoCl₂(NH₃)", "eV": {"r²SCAN+rVV10": -1.14, "HSE06-D3(BJ)": -0.92, "rev-vdW-DF2": -1.68, "RPBE": -1.57}, "agreement": "The 3 methods with dispersion agree on the sign, and span 0.76 eV, or 67% of r²SCAN+rVV10's value. RPBE, without dispersion, has the same sign as r²SCAN+rVV10."}, {"quantity": "energy of the whole removal from the bulk crystal", "definition": "[one Co atom's share of the bulk crystal] + 2 HCl + NH₃ → CoCl₂(NH₃) + H₂O", "eV": {"r²SCAN+rVV10": -0.48, "HSE06-D3(BJ)": -0.63, "rev-vdW-DF2": -0.68, "RPBE": -1.38}, "agreement": "The 3 methods with dispersion agree on the sign, and span 0.20 eV, or 42% of r²SCAN+rVV10's value. RPBE, without dispersion, has the same sign as r²SCAN+rVV10."}], "notes": ["With 2 Cl and 1 NH₃, a form with a ligand on a neighbouring atom may lie lower.", "With 2 Cl and 1 NH₃, the Co atom has moved 2.3 Å from its site, and is already partly removed.", "In rev-vdW-DF2 a slab has next to no gap where r²SCAN+rVV10 gives it one, so those values are less sure.", "HSE06-D3(BJ)'s values are less sure, since the program warned of the starting surface, the surface with 2 Cl on its Co atom and 2 H on its O atoms, the surface with 2 Cl and 1 NH₃ on its Co atom and 2 H on its O atoms and the surface without its Co atom and with 2 H in its place (dispersion reference change).", "D3's coefficients for Co switch near these structures, by a step of about 0.08 eV for each such atom, so HSE06-D3(BJ)'s values, and any that build on them, are less sure."], "states": {"about": "All of these are r²SCAN+rVV10's, unless a key names another method. An atom's number is its place in the cell, and a bonded neighbour is any atom within about 1.3 times the sum of the covalent radii. Atoms' moments are Hirshfeld's. A slab's gap and edges are those of the whole thin slab at its k-points, surface states and underside included, so they aren't the material's own. Where a molecule has no bound empty level, its LUMO is a state of its box. The dipole is the whole cell's, and is positive where its positive end is on top. Numbers differ from state to state. Positions are those of the reacting atom, its ligands and their bonded neighbours, or of the atoms around a vacancy, with the vacuum along +z.", "each": [{"state": "the starting surface", "formula": "Co₆₄O₆₄", "bonded_neighbours_Å": {"Co55": "O103 2.09, O106 2.09, O81 2.10, O108 2.12, O105 2.12"}, "bonds_that_tie_it_to_the_surface_Å": {"Co55": [2.09, 2.09, 2.1, 2.12, 2.12]}, "bader_charges_e": {"Co55": 1.3}, "moments_muB": {"cell": 0.0, "Co55": 2.58, "sizes on the other Co": "2.53 to 2.58"}, "gap_eV": {"r²SCAN+rVV10": 1.05, "HSE06-D3(BJ)": 3.11}, "band_edges_from_the_vacuum_eV": {"r²SCAN+rVV10": {"highest_filled": -4.02, "lowest_empty": -2.96}, "HSE06-D3(BJ)": {"highest_filled": -5.07, "lowest_empty": -1.96}}, "dipole_e_Å": -0.01, "positions_Å": "Co55 2.99 6.04 12.30; O81 2.99 5.98 10.21; O103 1.49 7.51 12.33; O105 1.49 4.53 12.33; O106 4.48 7.51 12.33; O108 4.48 4.53 12.33"}, {"state": "the surface with 2 Cl on its Co atom and 2 H on its O atoms", "formula": "Co₆₄H₂O₆₄Cl₂", "other_starts_relaxed_by_dft_lie_higher_by_eV": [0.23, 0.6], "bonded_neighbours_Å": {"Co55": "O103 1.99, O105 2.00, Cl130 2.26, Cl131 2.31", "H129": "O108 0.98", "H132": "O106 0.98"}, "bonds_that_tie_it_to_the_surface_Å": {"Co55": [1.99, 2.0]}, "ligands'_bonds_to_metal_atoms_Å": ["Cl: Cl130–Co55 2.26", "Cl: Cl131–Co50 2.34, Cl131–Co55 2.31"], "rise_from_its_starting_place_Å": 1.15, "bader_charges_e": {"Co55": 1.17, "Cl130": -0.68, "Cl131": -0.64, "sum over the ligands": -1.31}, "moments_muB": {"cell": 0.0, "Co55": 2.49, "sizes on the other Co": "2.53 to 2.59"}, "gap_eV": {"r²SCAN+rVV10": 0.96, "HSE06-D3(BJ)": 3.18}, "dipole_e_Å": -0.66}, {"state": "the surface with 2 Cl and 1 NH₃ on its Co atom and 2 H on its O atoms", "formula": "Co₆₄NH₅O₆₄Cl₂", "other_starts_relaxed_by_dft_lie_higher_by_eV": [0.0, 0.21, 0.22], "bonded_neighbours_Å": {"Co55": "O106 1.88, N133 2.07, Cl130 2.27, Cl131 2.28", "H129": "O108 0.97", "H132": "O103 0.97"}, "bonds_that_tie_it_to_the_surface_Å": {"Co55": [1.88]}, "ligands'_bonds_to_metal_atoms_Å": ["Cl: Cl130–Co55 2.27, Cl130–Co60 2.43", "Cl: Cl131–Co55 2.28, Cl131–Co56 2.42", "NH₃: N133–Co55 2.07"], "rise_from_its_starting_place_Å": 1.77, "bader_charges_e": {"Co55": 1.14, "Cl130": -0.67, "Cl131": -0.67, "N133": -1.17, "sum over the ligands": -1.25}, "moments_muB": {"cell": 0.0, "Co55": 2.48, "sizes on the other Co": "2.52 to 2.58"}, "gap_eV": {"r²SCAN+rVV10": 0.94, "HSE06-D3(BJ)": 3.13}, "band_edges_from_the_vacuum_eV": {"r²SCAN+rVV10": {"highest_filled": -4.1, "lowest_empty": -3.15}, "HSE06-D3(BJ)": {"highest_filled": -5.14, "lowest_empty": -2.01}}, "dipole_e_Å": -0.07, "positions_Å": "Co55 4.06 7.05 14.07; Co56 3.04 9.20 12.38; Co60 6.17 6.07 12.42; O103 1.16 7.50 12.47; O106 4.65 7.64 12.38; O108 4.47 4.14 12.56; H129 4.48 4.66 13.38; Cl130 5.91 5.96 14.82; Cl131 2.92 8.89 14.78; H132 1.71 7.47 13.26; N133 2.62 5.64 14.57; H134 1.90 6.07 15.14; H135 3.03 4.91 15.14; H136 2.14 5.17 13.76"}, {"state": "NH₃", "formula": "NH₃", "bader_charges_e": {"N1": -1.05}}, {"state": "the surface without its Co atom and with 2 H in its place", "formula": "Co₆₃H₂O₆₄", "other_starts_relaxed_by_dft_lie_higher_by_eV": [0.19], "bonded_neighbours_Å": {"H128": "O105 0.97", "H129": "O104 0.97", "O105": "H128 0.97, Co59 2.07, Co49 2.09, Co25 2.14", "O80": "Co27 2.03, Co23 2.03, Co25 2.05, Co47 2.07, Co14 2.07", "O104": "H129 0.97, Co61 2.03, Co54 2.04, Co27 2.22", "O102": "Co52 2.01, Co55 2.03, Co50 2.05, Co14 2.11", "O107": "Co60 1.94, Co61 2.02, Co59 2.02, Co47 2.08", "Co55": "O102 2.03, O78 2.03, O99 2.03, O96 2.07", "Co61": "O111 2.00, O107 2.02, O104 2.03, O84 2.10", "Co50": "O103 2.00, O73 2.02, O98 2.05, O102 2.05"}, "moments_muB": {"cell": -3.0, "sizes on the other Co": "2.52 to 2.58"}, "gap_eV": {"r²SCAN+rVV10": 1.03, "HSE06-D3(BJ)": 3.08}, "dipole_e_Å": 0.06, "positions_Å": "Co50 -0.12 6.24 12.24; Co55 2.77 9.10 12.23; Co61 3.20 2.97 12.32; O80 2.99 5.97 10.12; O102 1.33 7.68 12.38; O104 1.61 4.23 12.49; O105 4.66 7.39 12.37; O107 4.70 4.32 12.35; H128 3.91 7.10 12.92; H129 1.80 4.95 13.10"}, {"state": "CoCl₂(NH₃)", "formula": "CoNH₃Cl₂", "other_starts_relaxed_by_dft_lie_higher_by_eV": [0.0], "bonded_neighbours_Å": {"Co1": "N4 2.05, Cl3 2.11, Cl2 2.14"}, "bader_charges_e": {"Co1": 1.11, "Cl2": -0.63, "Cl3": -0.62, "N4": -1.1}, "moments_muB": {"molecule": 3.0, "Co1": 2.57, "Cl3": 0.19, "Cl2": 0.16}, "homo_lumo_gap_eV": {"r²SCAN+rVV10": 1.81, "HSE06-D3(BJ)": 4.22}, "positions_Å": "Co1 7.36 8.68 8.08; Cl2 5.97 8.44 6.48; Cl3 7.71 9.17 10.11; N4 9.09 8.15 7.10; H5 9.92 8.26 7.68; H6 9.20 8.72 6.27; H7 9.04 7.19 6.79"}, {"state": "HCl", "formula": "HCl", "bonded_neighbours_Å": {"H1": "Cl2 1.28"}, "bader_charges_e": {"H1": 0.29, "Cl2": -0.29}}, {"state": "H₂O", "formula": "H₂O", "bonded_neighbours_Å": {"H1": "O2 0.96"}, "bader_charges_e": {"H1": 0.57, "O2": -1.14}}]}, "notes_on_the_results": {"doubts": ["The relaxation of the surface without its Co atom and with 2 H in its place ran out of steps, with a largest force of 0.04 eV/Å."]}, "run_times": ["r²SCAN+rVV10 relaxation in our DFT code, with the learned potential PET-MAD choosing the steps, 16 runs (128 to 136 atoms): 1,036 to 7,740 s each on 16 vCPUs (AMD EPYC, Intel Xeon).", "r²SCAN+rVV10 single point in our DFT code, with a search for lower electronic states, 12 runs (128 to 136 atoms): 737 to 3,057 s each on 16 vCPUs (AMD EPYC, Intel Xeon, Intel Xeon 6975P-C, Intel Xeon Platinum 8375C).", "search for low forms with the learned potential PET-MAD and D3(BJ), 17 runs (129 to 145 atoms): 798 to 3,514 s each on 16 vCPUs (AMD EPYC, Intel Xeon).", "search for low forms with the learned potential PET-MAD and D3(BJ) (128 atoms): 2,340 s on 32 vCPUs (AMD EPYC).", "rev-vdW-DF2 single point in our DFT code, with a search for lower electronic states, 5 runs (128 to 136 atoms): 273 to 721 s each on 16 vCPUs (AMD EPYC, Intel Xeon 6975P-C).", "RPBE single point in our DFT code, with a search for lower electronic states, 5 runs (128 to 136 atoms): 866 to 1,137 s each on 16 vCPUs (AMD EPYC, AMD EPYC 9755, Intel Xeon).", "HSE06-D3(BJ) single point in our DFT code, with a search for lower electronic states (128 atoms): 78 s on one H200.", "anneals by molecular dynamics, and relaxations with a learned potential, and not DFT, 4 runs (129 to 136 atoms): 117 to 148 s each on one shared H100.", "HSE06-D3(BJ) single point in our DFT code, with a search for lower electronic states, 2 runs (132 to 136 atoms): 106 to 206 s each on one H100.", "search for a molecule's low forms with the learned potential OrbMol-v2, 4 runs (2 to 7 atoms): 8 to 21 s each on 8 vCPUs (AMD EPYC).", "r²SCAN+rVV10 relaxation of a molecule in our DFT code, with the learned potential OrbMol-v2 choosing the steps, 5 runs (2 to 7 atoms): 13 to 612 s each on 16 vCPUs (AMD EPYC).", "r²SCAN+rVV10 single point of a molecule in our DFT code, with a search for lower electronic states, 4 runs (2 to 7 atoms): 32 to 236 s each on 8 vCPUs (AMD EPYC).", "rev-vdW-DF2 single point of a molecule in our DFT code, with a search for lower electronic states, 4 runs (2 to 7 atoms): 18 to 99 s each on 8 vCPUs (AMD EPYC).", "RPBE single point of a molecule in our DFT code, with a search for lower electronic states, 4 runs (2 to 7 atoms): 9 to 63 s each on 8 vCPUs (AMD EPYC).", "HSE06-D3(BJ) single point of a molecule in our DFT code, with a search for lower electronic states, 3 runs (2 to 4 atoms): 17 to 23 s each on 8 vCPUs (AMD EPYC).", "ωB97M-V single point of a molecule in our DFT code, with a search for lower electronic states, 3 runs (2 to 4 atoms): 60 to 68 s each on 8 vCPUs (AMD EPYC).", "HSE06-D3(BJ) single point in our DFT code, with a search for lower electronic states, 2 runs (129 atoms): 5,246 to 6,693 s each on 16 vCPUs (AMD EPYC).", "r²SCAN+rVV10 single point of a molecule in our DFT code, with a search for lower electronic states (7 atoms): 143 s on 16 vCPUs (AMD EPYC).", "HSE06-D3(BJ) single point of a molecule in our DFT code, with a search for lower electronic states (7 atoms): 24 s on one H200.", "ωB97M-V single point of a molecule in our DFT code, with a search for lower electronic states (7 atoms): 38 s on one H200.", "r²SCAN+rVV10 single point of the bulk crystal in our DFT code, with a search for lower electronic states (4 atoms): 20 s on 16 vCPUs (AMD EPYC).", "rev-vdW-DF2 single point of the bulk crystal in our DFT code, with a search for lower electronic states (4 atoms): 9 s on 16 vCPUs (AMD EPYC).", "RPBE single point of the bulk crystal in our DFT code, with a search for lower electronic states (4 atoms): 10 s on 16 vCPUs (AMD EPYC).", "HSE06-D3(BJ) single point of the bulk crystal in our DFT code, with a search for lower electronic states (4 atoms): 21 s on one H200."]}